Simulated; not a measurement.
{"formula": "K3Ce3GeSe8", "space_group": "R-3m", "property": "a calculation that gave no result", "of": {"calculation": "magnetocrystalline anisotropy", "settings": {"functional": "r2SCAN", "self-consistent": false}}, "method": {"name": "magnetocrystalline anisotropy, for the crystal as relaxed in r²SCAN+rVV10", "program": "dft"}, "notes": ["The remaining notes are on the crystal's structure and ground state.", "r²SCAN leaves the 4f electron of trivalent Ce at the Fermi level, which can make an insulator a metal. A partly filled 4f shell has several states in r²SCAN, and a calculation can end in one that is up to 0.1 eV per atom above the lowest.", "r²SCAN+rVV10 can give a metal moments that are too large, or that the real one lacks, and can choose the wrong order."], "caution": "The crystal's structure or ground state is in some doubt; see the notes after the results.", "structure": {"cell": {"a": 8.454, "c": 22.628}, "sites": [["K", "9d", 0.5, 0, 0.5], ["Ce", "9e", 0.5, 0, 0], ["Ge", "3a", 0, 0, 0], ["Se", "6c", 0, 0, 0.2623], ["Se", "18h", 0.1655, 0.8345, 0.0664]], "relaxed_in": "r²SCAN+rVV10", "starting_structure": "a calculated one from the Alexandria database"}, "ground_state": {"method": "r²SCAN+rVV10", "program": "dft", "energy_above_hull_meV_per_atom": 103, "magnetic_order": "ferromagnetic", "kind_of_order_is_decided_in_this_method": false}, "notes_on_the_results": {"notes": ["The anisotropy is not settled, since the spins' response to spin–orbit coupling could not be solved.", "The remaining notes are on the crystal's structure and ground state.", "The magnetic order is undecided, since the lowest states are too close to rank with confidence.", "The ground state's Fermi level lies less than 0.1 eV below a gap of about 0.4 eV, with 2 holes between them for every 15 atoms."]}, "run_times": {"this_calculation": ["r²SCAN single point with force-theorem magnetic anisotropy, stopped by an error (15 atoms, 108 k-points, spin-polarised): 3.5 min on 16 vCPUs (Intel Xeon)."]}}